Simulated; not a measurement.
{"formula": "InSb3S6", "space_group": "P2_1/m", "property": "surface energy and band edges", "of": {"face": "(1 0 -1)", "terminations": ["S (out of SbS), with In at 1.26 Å and S at 2.07 Å beneath it as cut", "S, with Sb (out of SbS) at 1.42 Å and S at 1.52 Å beneath it as cut"]}, "method": {"name": "r²SCAN+rVV10 on a slab, with HSE06 for the band edges that are marked so", "program": "dft", "known_error": "In our tests on ten faces, ionisation energies were on average 0.4 eV off in HSE06 and 0.8 in r²SCAN, and up to 1.1 and 1.7 too low (MgO), and seven faces' affinities 0.3 and 0.4 eV off on average, and up to 0.9 and 1.2; the surface energy is untested."}, "notes": ["Layers, chains or molecules can stay where the learned potential left them, with forces under the limit, so the outer atoms' moves are unsure.", "The cut isn't flat, but goes round some atoms.", "The cut breaks only long contacts, 1.8 Sb–S (3.00 Å) per nm², for the two new faces together.", "The slab's two sides differ, so its energy and stress are their means, and any pair of numbers is in the order of the terminations.", "The slab is bare and stoichiometric. A learned potential (PET-OMat) chose its cut and starting positions, from which r²SCAN+rVV10 relaxed it, with its middle held. A reconstruction may have been missed.", "The values leave out spin–orbit coupling.", "The remaining notes are on the crystal's structure and ground state.", "The gap in r²SCAN+rVV10 is typically 20 to 30% too narrow, by our tests."], "caution": "Some of these results are doubtful; see the notes after them.", "structure": {"cell": {"a": 12.281, "b": 3.746, "c": 12.401, "beta": 104.09}, "sites": [["In", "2e", 0.055, 0.25, 0.2737], ["Sb", "2e", 0.2428, 0.25, 0.5917], ["Sb", "2e", 0.5589, 0.25, 0.1437], ["Sb", "2e", 0.8386, 0.25, 0.9449], ["S", "2e", 0.0228, 0.25, 0.8869], ["S", "2e", 0.2344, 0.25, 0.1989], ["S", "2e", 0.2786, 0.25, 0.8033], ["S", "2e", 0.5981, 0.25, 0.9575], ["S", "2e", 0.6254, 0.25, 0.4225], ["S", "2e", 0.9477, 0.25, 0.5994]], "relaxed_in": "r²SCAN+rVV10", "starting_structure": "a calculated one from the Alexandria database", "slab": {"atoms": 60, "thickness_A": 29.2, "surface_cell": {"a": 3.75, "b": 15.18, "gamma": 90.0}}}, "values": {"mean_surface_energy_J_per_m2": 0.18, "ionisation_energy_eV": [6.07, 5.66], "electron_affinity_eV": [4.77, 4.36], "ionisation_energy_hse06_eV": [6.32, 5.91], "electron_affinity_hse06_eV": [4.57, 4.16], "mean_tensile_surface_stress_averaged_over_directions_N_per_m": 0.0, "outer_atoms_move_out_from_slab_middle_A": [{"S": 0.06}, {"S": -0.24}]}, "ground_state": {"method": "r²SCAN+rVV10", "program": "dft", "energy_above_hull_meV_per_atom": 104, "magnetic_order": "none"}, "notes_on_the_results": {"notes": ["Relaxing moves Sb atoms by up to 1.4 Å, so the values are of a face that has rearranged, and may no longer end as it was cut."]}, "run_times": {"this_property": ["The learned potential PET-OMat, first guess at the structure, which DFT may not use (20 atoms): 10 s on 4 vCPUs (AMD EPYC).", "The learned potential PET-OMat, screening and relaxations of candidate slabs, 3 runs (at most 128 atoms): from 63 s (1 face) to 13 min (14 faces) on 16 vCPUs (AMD EPYC), summing to 16 min.", "r²SCAN+rVV10 relaxation in a fixed cell, 6 runs (10 k-points, cell with vacuum): from 17 s (20 atoms, 8 steps) to 2.6 min (60 atoms, 12 steps) on 16 vCPUs, summing to 5.8 min.", "r²SCAN+rVV10 single point, 5 runs (20 atoms): from 15 s (4 k-points, cell with vacuum) to 31 s (12 k-points, cell with vacuum) on 4 vCPUs (AMD EPYC), summing to 1.8 min.", "r²SCAN+rVV10 single point, 9 runs: from 5 s (20 atoms, 36 k-points) to 48 s (60 atoms, 12 k-points, cell with vacuum) on 16 vCPUs (AMD EPYC), summing to 3.6 min.", "r²SCAN+rVV10 single point with band energies, 4 runs: from 7 s (20 atoms, 36 k-points, bands at 1 k-point) to 1.7 min (60 atoms, 12 k-points, bands at 21 k-points, cell with vacuum) on 16 vCPUs (AMD EPYC), summing to 3.2 min.", "r²SCAN+rVV10 single point with band energies (20 atoms, 18 k-points, bands at 1 k-point): 16 s on 4 vCPUs (AMD EPYC).", "HSE06 single point with band energies (20 atoms, 36 k-points, bands at 4 k-points): 41 s on 32 vCPUs (AMD EPYC).", "HSE06 single point, 3 runs (4 k-points, cell with vacuum): from 23 s (20 atoms) to 88 s (40 atoms) on 16 vCPUs (AMD EPYC), summing to 2.4 min.", "Together these used 8.8 vCPU-hours.", "These runs were for 3 cuts of its faces together."]}}